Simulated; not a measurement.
{"formula": "SnSeS", "space_group": "P3m1", "property": "point defect", "of": {"defect": "N on S's site"}, "method": {"name": "HSE06 supercell at one k-point, with the atoms held where r²SCAN+rVV10 left them after a search in PBEsol, and corrected for its size", "program": "VASP 6.6.1, with our DFT code for the band gap and the permittivities, and pydefect 0.10.1 for the correction"}, "notes": ["Charges from +3 to −1 were calculated, in a supercell of 54 atoms whose images lie 11.2 Å apart. There, at one mean-value k-point, away from Γ, VASP relaxed 17 defect structures with PBEsol, and then, with r²SCAN+rVV10, the best at each charge that the defect held. A relaxation stops, often at its first step in the second functional, once it is predicted to gain under 4 meV more in the first or 8 meV in the second, and that gain is counted. One that runs out of steps may have up to 50 meV left. The size correction (after Kumagai and Oba) uses a static permittivity of 6.7 to 19.0 by axis.", "Only the nearest neighbours are listed, so longer bonds may be left out.", "The remaining notes are on the crystal's structure and ground state.", "The gap in r²SCAN+rVV10 is typically 20 to 30% too narrow, by our tests.", "With spin–orbit coupling a gap in r²SCAN+rVV10 is usually too narrow, so it needn't be nearer the real one than the gap without."], "caution": "Some of these results are doubtful; see the notes after them.", "structure": {"cell": {"a": 3.744, "c": 6.097}, "sites": [["Sn", "1a", 0, 0, 0], ["Se", "1b", "1/3", "2/3", 0.2611], ["S", "1c", "2/3", "1/3", 0.7624]], "relaxed_in": "r²SCAN+rVV10", "starting_structure": "a calculated one from the Materials Project"}, "values": {"host_band_gap_eV": 1.62, "stable_charges": null, "transition_levels": [{"charges": "+3/0", "above_valence_band_eV": null, "below_conduction_band_eV": null}, {"charges": "0/-1", "above_valence_band_eV": 1.0, "below_conduction_band_eV": 0.62}]}, "ground_state": {"method": "r²SCAN+rVV10", "program": "our DFT code", "energy_above_hull_meV_per_atom": 14, "magnetic_order": "none"}, "notes_on_the_results": {"notes": ["VASP then ran HSE06 on five of the defect's structures and on the perfect cell, with the atoms held. Those are the states that were stable in r²SCAN or might become so, and the hybrid hasn't tested any other charge. The valence-band top is the perfect cell's highest level, moved by r²SCAN's step from its k-point to the true top, and the gap of 1.6 eV is HSE06's by our DFT code. These values leave out spin–orbit coupling, which narrows the ground state's gap by 0.12 eV.", "The study in r²SCAN has these doubts. The closed shell at a charge of +1 came out unstable beside a stable open one, from whose structure it wasn't started. So a lower form or spin of it may have been missed, and its energy and levels aren't settled. That charge may be the lowest in mid-gap, so the energy there isn't settled. The hybrid ran only on its structures, so a level beside a charge of +1 isn't settled here either.", "As the Fermi level rises through the gap, the defect's charge seems to go from +3 to 0, then −1. (+3/0) isn't settled, and came out 0.86 eV above the valence-band top and 0.76 eV below the conduction-band bottom. It takes more than one electron at once (negative U), and there the charge +2 lies 0.32 eV higher and +1 lies 0.56 eV higher. (0/−1) lies 1.00 eV above the valence-band top and 0.62 eV below the conduction-band bottom.", "Counting from the valence-band top, the study from r²SCAN+rVV10's energies, in the same gap, has (+3/0) at 0.75 eV; (0/−1) at 0.91 eV. Not all of that study's levels are settled.", "At a charge of −1, it has 3 Sn at 2.15 Å, where S had 3 Sn at 2.60 Å, and lies 0.6 Å off the site. At a charge of 0, with one unpaired electron and 77% of the atoms' spin on one N, it has 3 Sn at 2.23 Å, where S had 3 Sn at 2.60 Å, and lies 0.7 Å off the site. At a charge of +3, it has 1 Se at 1.76 Å and 2 Sn at 2.23 to 2.29 Å, where S had 3 Sn at 2.60 Å (of which 1 Sn is now 3.13 Å away), and lies 0.5 Å off the site, and one Se atom has moved 2.1 Å towards the defect's site, and two Se have formed a bond of 2.61 Å.", "The remaining notes are on the crystal's structure and ground state.", "Another structure of this formula, one from OQMD in space group Pmn2_1, lies 9 meV per atom below the crystal."], "on_the_method": {"known_error": "Only two deep acceptors' levels were checked, which were 0.06 and 0.13 eV deeper than measured."}}, "run_times": {"this_property": ["Our DFT code, r²SCAN single point, 2 runs (3 atoms): 6 s (144 k-points) and 11 s (600 k-points) on 4 vCPUs (AMD EPYC).", "Our DFT code, r²SCAN single point with band energies, 3 runs (3 atoms, 144 k-points): from 6 s (bands at 35 k-points) to 8 s (bands at 127 k-points) on 4 vCPUs (AMD EPYC), summing to 20 s.", "Our DFT code, HSE06 single point with band energies (3 atoms, 243 k-points, bands at 5 k-points): 41 s on 16 vCPUs (Intel Xeon).", "Our DFT code, r²SCAN single point with band energies (3 atoms, 288 k-points, bands at 4 k-points): 4 s on 4 vCPUs (Intel Xeon).", "Our DFT code, r²SCAN DFPT Γ-point phonons, permittivity and Born charges with their ground state (3 atoms, 243 k-points, further k-points of its own for the field's response): 44 s on 4 vCPUs (Intel Xeon).", "pydefect, finite-size charge corrections, 22 runs: 2 to 4 s each on 4 vCPUs, summing to 53 s.", "Its runs, timed or not, include those on the perfect crystal, and the semilocal search for the defect's structures."]}}